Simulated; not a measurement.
{"formula": "C15H16N2O5S", "space_group": "P-1", "property": "orbital make-up of the electronic states", "method": {"name": "r²SCAN+rVV10, with Löwdin's projections of the states", "program": "our DFT code", "known_error": "In our tests on 61 crystals, our DFT code and VASP agreed within 0.05 eV on a centre and 1 point on a share nine times in ten, but another choice of orbitals often changes a share by 10 to 60% of itself, and typically moves a centre by 0.1 eV, or by 0.3 for an early metal's d and 0.7 for a metal's p."}, "notes": ["Our DFT code projects the states on free atoms' orbitals, made orthogonal by Löwdin's method, and our own script averages over energy, so counts and shares are approximate.", "A shell's centre is the mean energy of the middle 80% of its filled states, over all its element's atoms, and its marks are the means around their 10% and 90% points. Its count includes its share of the bonds, so a formally empty shell has one too.", "Energies are from the valence-band top, and states are counted down to −12 eV. A shell may have gaps between its marks, so its centre is a mean and needn't be a level. Weight in a distant band can pull a mark far out, and the centre too.", "The shares of the highest filled and the lowest empty state are means over any states that are degenerate with them. Those within 0.3 eV can differ, since a flatter band nearby can outweigh that state.", "The rest of the states lies in shells that aren't named, such as most elements' outer s, or in no orbital, as between the atoms.", "The remaining notes are on the crystal's structure and ground state.", "In a crystal of molecules, the gap in r²SCAN+rVV10 was typically 35 to 45% narrower than by G₀W₀ in our tests."], "caution": "Some of these results are doubtful; see the notes after them.", "values": {"filled_shells": {"C 2p": {"electrons_per_atom": 2.6, "centre_eV": -5.43, "lower_mark_eV": -9.2, "upper_mark_eV": -1.4}, "H 1s": {"electrons_per_atom": 0.6, "centre_eV": -5.6, "lower_mark_eV": -9.2, "upper_mark_eV": -3.2}, "O 2p": {"electrons_per_atom": 4.4, "centre_eV": -4.52, "lower_mark_eV": -8.3, "upper_mark_eV": -1.4}, "N 2p": {"electrons_per_atom": 3.4, "centre_eV": -5.07, "lower_mark_eV": -10.5, "upper_mark_eV": -1.5}, "S 3p": {"electrons_per_atom": 3.7, "centre_eV": -3.8, "lower_mark_eV": -7.7, "upper_mark_eV": -1.5}}, "shares_within_0.3_eV_of_the_valence_band_top_percent": {"C 2p": 63, "O 2p": 26, "N 2p": 4, "H 1s": 3, "S 3p": 1, "the rest": 2}, "shares_within_0.3_eV_of_the_conduction_band_bottom_percent": {"C 2p": 56, "S 3p": 13, "O 2p": 12, "N 2p": 10, "H 1s": 4, "the rest": 5}, "shares_of_the_highest_filled_state_percent": {"C 2p": 65, "O 2p": 28, "H 1s": 3, "N 2p": 2, "the rest": 2}, "shares_of_the_lowest_empty_state_percent": {"C 2p": 58, "S 3p": 13, "O 2p": 12, "N 2p": 9, "H 1s": 4, "the rest": 5}}, "structure": {"cell": {"a": 8.804, "b": 9.389, "c": 9.921, "alpha": 71.24, "beta": 80.05, "gamma": 76.51}, "sites": [["C", "2i", 0.0727, 0.3648, 0.1918], ["C", "2i", 0.1109, 0.0493, 0.316], ["C", "2i", 0.1259, 0.118, 0.6414], ["C", "2i", 0.1319, 0.8932, 0.3897], ["C", "2i", 0.2375, 0.1242, 0.2867], ["C", "2i", 0.2354, 0.8439, 0.9685], ["C", "2i", 0.2813, 0.9712, 0.0013], ["C", "2i", 0.2798, 0.8137, 0.4318], ["C", "2i", 0.2711, 0.5886, 0.297], ["C", "2i", 0.2927, 0.542, 0.4523], ["C", "2i", 0.3161, 0.6159, 0.6567], ["C", "2i", 0.3425, 0.6526, 0.8567], ["C", "2i", 0.3459, 0.4999, 0.9101], ["C", "2i", 0.3851, 0.0451, 0.329], ["C", "2i", 0.4047, 0.8902, 0.4014], ["H", "2i", 0.0022, 0.3608, 0.2946], ["H", "2i", -0.0028, 0.1106, 0.2827], ["H", "2i", 0.0148, 0.3248, 0.1257], ["H", "2i", 0.0889, 0.4816, 0.1358], ["H", "2i", 0.0997, 0.0865, 0.7579], ["H", "2i", 0.1843, 0.0165, 0.6085], ["H", "2i", 0.1765, 0.0498, 0.0264], ["H", "2i", 0.1457, 0.6265, 0.285], ["H", "2i", 0.199, 0.2044, 0.6046], ["H", "2i", 0.3156, 0.4886, 0.2589], ["H", "2i", 0.3545, 0.0296, 0.9088], ["H", "2i", 0.3524, 0.9262, 0.0913], ["H", "2i", 0.3306, 0.6822, 0.2351], ["H", "2i", 0.36, 0.4249, 0.0171], ["H", "2i", 0.4807, 0.1067, 0.3077], ["H", "2i", 0.5169, 0.8263, 0.4377], ["O", "2i", 0.0168, 0.8108, 0.4235], ["O", "2i", 0.1042, 0.8243, 0.972], ["O", "2i", 0.2265, 0.2755, 0.2154], ["O", "2i", 0.3042, 0.4086, 0.5278], ["O", "2i", 0.366, 0.7465, 0.9303], ["N", "2i", 0.2985, 0.6546, 0.512], ["N", "2i", 0.3247, 0.7194, 0.7157], ["S", "2i", 0.3264, 0.431, 0.7735]], "relaxed_in": "r²SCAN+rVV10", "starting_structure": "a measured one from the Crystallography Open Database"}, "ground_state": {"method": "r²SCAN+rVV10", "program": "our DFT code", "energy_above_hull_meV_per_atom": 245, "magnetic_order": "none"}, "notes_on_the_results": {"notes": ["What a shell has below the lowest energy that is counted, as in the 2s bands of N, O and F, is left out, so its count can be short. That limit may run through a band here, so the marks and centres of N 2p may depend on it.", "The remaining notes are on the crystal's structure and ground state.", "Its volume ends 6% smaller than in the measured structure from which it began. The calculation leaves out thermal and zero-point expansion."]}, "run_times": {"this_property": ["Our DFT code, r²SCAN+rVV10 single point with density of states (78 atoms, 3×3×3 k-mesh, 294-point k-mesh for the density of states): 4.1 min on 16 vCPUs (Intel Xeon)."]}}